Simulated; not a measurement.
{"step": "CH2CC* → CHCC* + H*", "face": "NiSi(111)", "about": "Part of a network of reactions for the thermal atomic layer deposition of NiSi on itself. The slab was cut from the crystal at rev-vdW-DF2's lattice (a = 5.156, b = 3.364, c = 5.600 Å), and is 8.2 Å thick, with its lowest 57% of atoms held and Ni and Si outermost. In rev-vdW-DF2 it had the lowest surface energy, by only 1 to 3%, of 39 endings of 9 low-index faces that aren't polar, each in its smallest cell, at chemical potentials midway between those of the film's equilibria with its two neighbouring solids. In rev-vdW-DF2's tests of this slab with Cl, CO and an adatom, a finer k-mesh than the energies' moved an energy of adsorption by up to 0.01 eV (0.8%), a wider cell (where the site was the same) by 0.009 eV (0.7%), and more held layers by 0.03 eV (2.3%), where the percentages are of those energies' mean size.", "method": "Plane-wave PAW DFT in our DFT code. rev-vdW-DF2 made the structures and vibrations, from starts that learned potentials proposed, and r²SCAN+rVV10, optB88-vdW and RPBE are single points on those structures. optB88-vdW is close kin to rev-vdW-DF2, so their agreement shows little, and RPBE has no dispersion, so it binds large fragments too weakly. A star marks what is adsorbed. Each fragment is alone in its cell on a clean face, where a film that grows is crowded and rough. Energies are electronic, with no zero-point energy unless they say so. The slab is Ni42Si48, with its lowest 51 atoms held, in a cell of 1.16 nm² by 25 Å, with a dipole correction. Its k-mesh is 2×2 shifted for structures and 3×3 shifted for energies, which are extrapolated from a Gaussian smearing of 0.2 eV. Each energy had a search for lower electronic states. rev-vdW-DF2's also tested for a magnet, and the other methods have spin only where it found one. Wavenumbers are with the slab held still, so by the reduced mass the stretch of a bond to one of its atoms is too low, by up to about half where that atom is much the lighter. Reactants and products are each at their lowest found, and apart, from runs that aren't among those timed here. Atoms count as bonded within 1.22 times the sum of their covalent radii plus 0.1 Å, and hollows of different stacking aren't told apart.", "search": "The learned potential PET-MAD began 18 scans and 40 guesses with the bonds half made, and refined the lowest, which it also tried at 24 other places. Another learned potential climbed from 32 copies of the lowest tops. DFT tried 1 of the lowest paths, and a lower one may exist. Moves between sites and conformers are taken to be faster than the step. One calculator jumped between all these structures, which is the likely cause of any warning on its trajectory's energy.", "known_errors": ["Against 15 barriers of small molecules on Ru, Rh, Ir and NiAl, derived from measurements (three are those of functionals that match molecular beams, one of them RPBE), the mean absolute error was 0.41 eV (46% of the mean size) in rev-vdW-DF2, 0.50 (55%) in r²SCAN+rVV10, 0.35 (39%) in optB88-vdW and 0.16 (18%) in RPBE. On average rev-vdW-DF2 put the 7 from the gas 0.56 eV (77%) too low, the 5 splittings on the surface 0.29 eV (31%) too low and the 3 recombinations 0.28 eV (22%) too high. In rev-vdW-DF2, 29 differences between them of over 0.2 eV (0.87 on average) were 58% off, and 86% had the right sign. So rev-vdW-DF2 missed our pass mark (0.2 eV and 25%, with differences under 50% off and 85% right in sign). RPBE met it. Trends between faces are barely tested. No measured case had a halogen, a precursor or a large ligand, or was on Mo or a silicide.", "A random 162 steps were searched again on PET-MAD alone, about three times as hard and from another seed. In rev-vdW-DF2 its top was over 0.1 eV lower (about 14% of a typical barrier) in 24, and that much higher in 11. Only 10 of the lower ones were converged saddles that lead to the products, and those were at most 0.5 eV lower.", "As a test of the program alone, VASP made r²SCAN+rVV10 single points on the same structures for 1099 steps of smaller fragments without spin. Its barriers differed from our DFT code's by a mean 0.004 eV (0.6% of their mean size), and by at most 0.03."], "outcome": "The top is a saddle that was converged on DFT's forces, with a negative curvature along its mode. DFT relaxations from its two sides gave the structures before and after it. Those could stop at 0.05 eV/Å, so either may be a shelf and no true minimum.", "top_above_the_reactants_eV": {"rev-vdW-DF2": 0.78, "r²SCAN+rVV10": 0.76, "optB88-vdW": 0.89, "RPBE": 0.94, "range": "0.18 eV, 21% of their mean size (0.13 eV without RPBE)"}, "reaction_energy_eV": {"rev-vdW-DF2": -0.31, "r²SCAN+rVV10": -0.46, "optB88-vdW": -0.28, "RPBE": -0.2, "range": "0.26 eV, 83% of their mean size (0.18 eV without RPBE)", "signs": "agree"}, "rates": {"about": "By transition-state theory, at kT/h over the highest in free energy of the top and the two sides, with no tunnelling, diffusion or count of equivalent paths. Where two fragments meet, a constant is per site, and is to be multiplied by both coverages. The adsorbate's atoms vibrate harmonically on a rigid slab, with imaginary modes and those under 50 cm⁻¹ raised to that, which understates the entropy of what is loosely bound.", "°C": [200, 300, 400], "forward": {"rev-vdW-DF2_zero_point_change_to_the_top_eV": -0.15, "rev-vdW-DF2_prefactor_over_the_top_at_300_°C_per_s": "7.4e+12", "log10_rate_constant_per_s": {"rev-vdW-DF2": [6.1, 7.3, 8.2], "r²SCAN+rVV10": [6.3, 7.5, 8.4], "optB88-vdW": [5.0, 6.4, 7.4], "RPBE": [4.4, 5.9, 7.0], "range": [1.9, 1.6, 1.4], "range_without_RPBE": [1.3, 1.1, 1.0]}}, "backward": {"rev-vdW-DF2_zero_point_change_to_the_top_eV": -0.04, "rev-vdW-DF2_prefactor_over_the_top_at_300_°C_per_s": "9.3e+12", "log10_rate_constant_per_s": {"rev-vdW-DF2": [1.7, 3.7, 5.1], "r²SCAN+rVV10": [0.5, 2.7, 4.2], "optB88-vdW": [0.9, 3.1, 4.6], "RPBE": [1.3, 3.3, 4.8], "range": [1.2, 1.0, 0.9], "range_without_RPBE": [1.2, 1.0, 0.9]}}}, "in_rev-vdW-DF2": {"apart": {"CH2CC*": "C to 1 Ni and 2 Si; C to 1 Si (×2)", "CHCC*": "C to 1 Ni and 2 Si; C to 1 Ni and 1 Si (×2)", "H*": "H to 1 Si"}, "along_the_path": {"before": {"eV_against_the_top_on_the_structures_mesh": -0.78, "parting_C3–H5_Å": 1.12, "bonded": "C to 1 Ni and 2 Si; C to 1 Ni and 1 Si; C to 1 Si"}, "top": {"eV_against_the_top_on_the_structures_mesh": 0.0, "parting_C3–H5_Å": 1.84, "bonded": "C to 1 Ni and 2 Si; C to 1 Ni and 1 Si (×2); H to 1 Ni"}, "after": {"eV_against_the_top_on_the_structures_mesh": -1.13, "parting_C3–H5_Å": 4.23, "bonded": "C to 1 Ni and 2 Si; C to 1 Ni and 1 Si (×2); H to 1 Si"}}, "at_the_top": {"bonds_to_the_slab_Å": {"C1–Si(s)": [1.87, 1.89], "C1–Ni(s)": [2.09], "C2–Si(s)": [1.92], "C2–Ni(s)": [2.28], "C3–Si(s)": [1.88], "C3–Ni(s)": [2.1], "H5–Ni(s)": [1.51]}, "own_bonds_Å": {"C1–C2": 1.41, "C2–C3": 1.49, "C3–H4": 1.1}, "bader_charge_e": -2.85, "bader_charges_e": {"C1": -1.42, "C2": -0.65, "C3": -0.78, "H4": 0.07, "H5": -0.07}, "work_function_eV": {"clean": 4.92, "with_it": 4.69}, "d_band_centre_of_the_bonded_atoms_when_clean_eV": -2.1, "largest_move_of_a_slab_atom_Å": 0.5, "wavenumbers_cm-1": "798i 318 400 413 439 500 565 644 784 888 947 1107 1284 1797 2987", "structure_Å": "C1 0.00 0.00 0.24; C2 -0.08 -1.36 0.59; C3 -1.37 -2.05 0.86; H4 -1.51 -2.28 1.92; H5 -2.69 -0.82 1.21; Ni(s) 0.65 -0.91 -1.52; Si(s) -1.53 0.46 -0.72; Si(s) 1.65 0.80 -0.22; Si(s) 1.48 -2.37 0.11; Si(s) -1.75 -3.52 -0.25; Ni(s) -3.09 -1.37 -0.15"}}, "run_times": ["a search for a fragment's poses with the learned potential PET-MAD (95 atoms): 531 s on 16 vCPUs (AMD EPYC).", "a search for a step's saddles with the learned potential PET-MAD (95 atoms): 821 s on 16 vCPUs (AMD EPYC).", "rev-vdW-DF2 search for a saddle and its ends in our DFT code, with the learned potential PET-MAD choosing the steps (95 atoms): 550 s on 16 vCPUs (Intel Xeon).", "rev-vdW-DF2 relaxation of a slab in our DFT code (90 atoms): 40 s on 16 vCPUs (AMD EPYC).", "rev-vdW-DF2 single point on a slab in our DFT code, with a search for lower electronic states, 3 runs (90 to 95 atoms): 27 to 316 s each on 16 vCPUs (AMD EPYC).", "r²SCAN+rVV10 single point on a slab in our DFT code, with a search for lower electronic states, 2 runs (90 to 95 atoms): 126 to 181 s each on 16 vCPUs (AMD EPYC).", "optB88-vdW single point on a slab in our DFT code, with a search for lower electronic states, 2 runs (90 to 95 atoms): 44 to 75 s each on 16 vCPUs (AMD EPYC).", "RPBE single point on a slab in our DFT code, with a search for lower electronic states, 2 runs (90 to 95 atoms): 29 to 80 s each on 16 vCPUs (AMD EPYC).", "searches for saddles and their ends with a learned potential, and not DFT (95 atoms): 18 s on one shared H100.", "rev-vdW-DF2 force constants of an adsorbate by finite differences in our DFT code (95 atoms): 650 s on 16 vCPUs (AMD EPYC)."]}